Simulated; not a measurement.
{"formula": "VSi2", "space_group": "P6_422", "property": "plasma frequency and Fermi velocity", "method": {"name": "r²SCAN", "program": "The DFT code and BoltzTraP2 26.3.1", "known_error": "In our tests on 28 metals, its plasma frequencies missed the measured ones by 13% in the median and were mostly too high, most of all in the magnets Fe and FeSn, at 1.7 and 2.6 times the measured."}, "notes": ["BoltzTraP2 interpolated the bands from 162 irreducible k-points. The sums over the Fermi surface are at 300 K, without spin–orbit coupling. The plasma frequency is Drude's, unscreened. All electrons are taken to have one mean free path λ, which isn't calculated. Correlations that make electrons heavier are left out.", "These are the figures of the magnetic order that is given, and can change much with that order."], "caution": "The crystal's structure or ground state is in some doubt; see the notes after the results.", "structure": {"cell": {"a": 4.53, "c": 6.325}, "sites": [["V", "3c", 0.5, 0, 0], ["Si", "6i", 0.1626, 0.3252, 0]], "relaxed_in": "r²SCAN", "starting_structure": "a measured one from the Crystallography Open Database"}, "values": {"plasma_frequency_eV": 2.79, "rms_fermi_velocity_1e5_m_per_s": 2.64, "resistivity_times_mean_free_path_1e-16_ohm_m2": 20.1, "lowest_plasma_frequency_eV": 2.32, "highest_plasma_frequency_eV": 3.54, "resistivity_times_mean_free_path_along_best_axis_1e-16_ohm_m2": 17.0, "resistivity_times_mean_free_path_along_worst_axis_1e-16_ohm_m2": 22.1, "spin_polarisation_of_current_percent": -15}, "measured": ["The measured plasma energy is 2.75 eV, from optical constants (quoted by Blaber et al., arXiv:1001.4867, 2010).", "Measured: plasma energy 2.75 eV (Drude fit to optical constants).", "Measured: plasma energy 2.75 eV (optical).", "Measured: plasma energy 2.7 eV (optical)."], "ground_state": {"method": "r²SCAN", "program": "dft", "energy_above_hull_meV_per_atom": 0, "magnetic_order": "ferromagnetic", "kind_of_order_is_decided_in_this_method": false}, "notes_on_the_results": {"notes": ["The plasma frequency is 2.32 eV in the ab plane and 3.54 along c, with a root mean square of 2.79.", "The resistivity times λ is 22.1 × 10⁻¹⁶ Ω m² in the ab plane and 17.0 along c, with a harmonic mean of 20.1.", "The mean plasma frequency is 1.82 eV for the majority spin and 2.11 eV for the minority spin, which add in squares. In these sums the two spins have 0.33 and 0.21 states per eV and atom, with root-mean-square velocities of 2.21 and 3.19 × 10⁵ m/s. With one relaxation time, the current's spin polarisation is 15%, in favour of the minority spin.", "The remaining notes are on the crystal's structure and ground state.", "The magnetic order is undecided, since the lowest states are too close to rank with confidence. DFT often gives a metal weak moments that the real one lacks, so this one's may not be real."]}, "run_times": {"this_property": ["r²SCAN single point with band energies, 3 runs (9 atoms, 968 k-points, spin-polarised): from 29 s (bands at 162 k-points) to 53 s (bands at 320 k-points) on 16 vCPUs (AMD EPYC), summing to 1.9 min.", "BoltzTraP2, band interpolation and Boltzmann transport, 2 runs (9 atoms): 9 s (8 bands, 70 irreducible k-points) and 10 s (9 bands, 162 irreducible k-points) on 4 vCPUs (AMD EPYC).", "Together these used 32 vCPU-minutes."]}}